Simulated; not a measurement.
{"formula": "V4Pt5Zn", "space_group": "P4/mmm", "property": "magnetic ground state among collinear orders", "method": {"name": "r²SCAN", "program": "dft", "known_error": "On metals of V to Ni other than oxides and halides in our tests, it told rightly whether a magnet has a net moment or is an antiferromagnet in 82 of 96, made strong magnets' net moments 14% too large on average, and gave moments to 13 of 22 that have no magnetic order. Its competing phases and elements may have used any of our builds. Put on one zero, their energies agreed within 0.13 meV per atom in nine of ten, but about one magnetic run in fifty ended in another state."}, "notes": ["The moments are spins alone, and a site's is that within a sphere whose radius is about 0.4 of its atom's shortest bond.", "A label such as V1 counts that element's sites, in the structure's order.", "The values with spin–orbit coupling rest on a further run, with no atom moved and the spins started along c. All the others leave it out.", "Plain r²SCAN's moments in the antiferromagnetic metals that we tested were about right where the measured ones are large, but 1 to 2 μB too high where those are about 2 μB or less. Plain r²SCAN also gives moments, small or large, to many metals that have no magnetic order."], "caution": "Some of these results are doubtful; see the notes after them.", "structure": {"cell": {"a": 2.732, "c": 19.054}, "sites": [["V", "2g", 0, 0, 0.1012], ["V", "2g", 0, 0, 0.3032], ["Pt", "1c", 0.5, 0.5, 0], ["Pt", "2h", 0.5, 0.5, 0.202], ["Pt", "2h", 0.5, 0.5, 0.4009], ["Zn", "1b", 0, 0, 0.5]], "relaxed_in": "r²SCAN", "starting_structure": "a calculated one from the Alexandria database"}, "values": {"magnetic_order": "antiferromagnetic", "kind_of_order_is_decided_in_this_method": true, "net_moment_μB_per_formula_unit": 0.0, "site_moments_μB": {"V1": [1.18, -1.18], "V2": [1.16, -1.16]}, "with_spin_orbit": {"sizes_of_spin_moments_μB": {"V": 1.16}}, "without_it_on_the_same_k_points": {"sizes_of_spin_moments_μB": {"V": 1.2}}, "list_of_orders": [{"order": "the ground state's order (spins opposed in all of the V1–V1 pairs at 2.71 Å, none at 3.86 Å and all of the V2–V2 pairs at 7.54 Å)", "energy_meV_per_magnetic_atom": -47}, {"order": "spins opposed in all of the V1–V1 pairs at 2.71 Å, none at 3.86 Å and none of the V2–V2 pairs at 7.54 Å", "energy_meV_per_magnetic_atom": -43}, {"order": "spins opposed in all of the V1–V1 pairs at 2.71 Å, all at 3.86 Å and none of the V2–V2 pairs at 7.54 Å", "energy_meV_per_magnetic_atom": -43}, {"order": "no moments", "energy_meV_per_magnetic_atom": 0}]}, "ground_state": {"method": "r²SCAN", "program": "dft", "energy_above_hull_meV_per_atom": 30}, "notes_on_the_results": {"notes": ["By their coarse meshes of k-points, the list's energies can be several meV off.", "Spins are opposed in all of the V1–V1 pairs at 2.73 Å and in all of the V2–V2 pairs at 2.73 Å. Only some starts reach its moments, and DFT often gives such a metal moments that the real one lacks, so this one's may not be real.", "This is the lowest state found from 16 collinear starts. The list's distances and energies, per V, are from rougher runs with fewer k-points, on the structure relaxed from parallel spins. With the two compared states relaxed and with the full k-points, this state lies 51 meV per V below the state without moments. The list leaves out further states, from −36 up."]}}